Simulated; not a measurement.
{"formula": "Ca6Si2O", "space_group": "Fm-3m", "property": "lattice thermal conductivity", "of": {"temperature_K": 300}, "method": {"name": "harmonic phonons by finite displacements in r²SCAN", "program": "Our DFT code for the forces and phonopy 4.13 for the interpolation, with our own scripts for the force constants and sums", "known_error": "In our tests of r²SCAN, 11 of 136 crystals with a measured structure had an imaginary mode, and in 7 crystals whose lowest mode was at 20i to 73i cm⁻¹, VASP's lay within 9 cm⁻¹ of it."}, "caution": "Some of these results are doubtful; see the notes after them.", "structure": {"cell": {"a": 9.538}, "sites": [["Ca", "24e", 0.2462, 0, 0], ["Si", "8c", 0.25, 0.25, 0.25], ["O", "4a", 0, 0, 0]], "relaxed_in": "r²SCAN", "starting_structure": "a calculated one from the Alexandria database"}, "values": {"conductivity_W_per_m_K": null}, "ground_state": {"method": "r²SCAN", "program": "our DFT code", "energy_above_hull_meV_per_atom": 89, "magnetic_order": "none"}, "notes_on_the_results": {"notes": ["No conductivity was calculated, since the Boltzmann equation needs every phonon to be real.", "There are imaginary modes at 2 of the 3 wavevectors that were calculated. The lowest calculated mode is 68i cm⁻¹ at Γ. It has 100% of its kinetic energy on Ca. Ca moves furthest. So the crystal would distort at 0 K, unless zero-point motion prevents it. Heat can make such a structure stable, which harmonic phonons can't show.", "The remaining notes are on the crystal's structure and ground state.", "Another structure of this formula, one from Alexandria in space group P2_1/c, lies 22 meV per atom below the crystal.", "In r²SCAN, a gap as narrow as this crystal's is often half the real one, or less."]}, "run_times": {"this_property": ["Our DFT code, r²SCAN single point (9 atoms, 6×6×6 k-mesh): 9 s on 4 vCPUs (AMD EPYC).", "Our DFT code, r²SCAN single point, 11 runs: from 9 s (9 atoms, 6×6×6 k-mesh) to 27 s (18 atoms, 108 k-points) on 16 vCPUs (AMD EPYC), summing to 3.2 min.", "Our DFT code, r²SCAN DFPT permittivity and Born charges with their ground state (9 atoms, 6×6×6 k-mesh, 14×14×14 k-mesh for the density and further k-points of its own for the field's response): 68 s on 16 vCPUs (AMD EPYC).", "phonopy, phonon spectrum and thermal properties from given force constants (9 atoms): 2 s on 4 vCPUs (AMD EPYC).", "phonopy, phonon density of states from given force constants (9 atoms): 2 s on 4 vCPUs (AMD EPYC).", "Together these used 71 vCPU-minutes."]}}